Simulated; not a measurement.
{"formula": "Na7NbP4", "space_group": "Pmn2_1", "property": "relaxed structure and formation energy", "method": {"name": "r²SCAN", "program": "dft", "known_error": "On compounds other than oxides and halides in our tests, it missed measured formation enthalpies by 0.06 eV per atom and volumes by 1.6% on average. Its competing phases and elements may have used any of our builds. Put on one zero, their energies agreed within 0.13 meV per atom in nine of ten, but about one magnetic run in fifty ended in another state."}, "notes": ["A learned potential took the relaxation's first steps, and DFT finished it. No distortion of lower symmetry was looked for, except any that an order of spins or orbitals brings, so the crystal may be unstable against one.", "The hull is built from a list of measured and predicted phases of these elements, in the same method. Most of those were relaxed by a learned potential and then loosely by DFT, which in a few left the potential's cell as it was.", "In our tests the cohesive energies of 22 transition metals missed by 0.4 eV per atom on average, and a compound carries its elements' errors in proportion.", "A label such as Na1 counts that element's sites, in the structure's order.", "The formation energy is relative to bcc Na, bcc Nb and black P (measured enthalpies usually start from red P or else from white P, which lies higher).", "Our list of phases has no other structure of this formula, so none was compared.", "The gap in r²SCAN is typically 20 to 30% too narrow, by our tests."], "values": {"formation_energy_eV_per_atom": -0.623, "energy_above_hull_meV_per_atom": 0, "cohesive_energy_eV_per_atom": 2.92, "band_gap_eV": 1.55, "gap_is_direct": false, "least_direct_gap_eV": 1.65, "density_g_per_cm3": 2.36, "volume_Å3_per_atom": 22.18, "magnetic_order": "none", "dimensions_of_bonding": 3, "is_polar": true, "nearest_neighbours_Å": {"Nb–P": 2.39, "Na–P": 2.79}, "neighbours": {"Na1": "6 P at 3.23 to 3.59 Å, 5 Na (1 at 3.31, 2 at 3.32 and 2 at 3.35 Å) and 1 Nb at 3.32 Å [NaP₆ octahedron, uneven bonds, angles 69 to 101°]", "Na2": "4 P (1 at 2.85, 2 at 2.90 and 1 at 3.05 Å) [NaP₄ tetrahedron, angles 103 to 116°]", "Na3": "5 P (1 at 2.87, 2 at 3.01 and 2 at 3.57 Å), 6 Na (2 at 3.27, 2 at 3.40 and 2 at 3.53 Å) and 1 Nb at 3.39 Å", "Na4": "4 P at 2.79 to 2.88 Å [NaP₄, with angles of 87 to 125°]", "Na5": "5 P at 2.89 to 3.37 Å, 5 Na at 3.12 to 3.53 Å and 1 Nb at 3.25 Å [1 more P at 3.75 Å]", "Nb": "4 P (1 at 2.39, 1 at 2.41 and 2 at 2.43 Å) [NbP₄ tetrahedron]", "P1 and P3": "1 Nb at 2.41 to 2.43 Å and 8 Na at 2.85 to 3.57 Å", "P2": "1 Nb at 2.39 Å and 9 Na at 2.79 to 3.59 Å"}, "lowest_mixture_of_other_formulas": [{"formula": "Na3P", "space_group": "P6_3/mmc", "share_of_atoms": 0.619, "formation_energy_eV_per_atom": -0.469, "structure_is_from": "the Materials Project"}, {"formula": "Na5P4", "space_group": "C2/m", "share_of_atoms": 0.214, "formation_energy_eV_per_atom": -0.513, "structure_is_by_analogy": true}, {"formula": "NbP", "space_group": "I4_1md", "share_of_atoms": 0.167, "formation_energy_eV_per_atom": -1.107, "structure_is_from": "the Materials Project"}], "energy_above_that_mixture_meV_per_atom": -38}, "structure": {"cell": {"a": 8.875, "b": 8.145, "c": 7.365}, "sites": [["Na", "2a", 0, 0.0718, 0], ["Na", "2a", 0, 0.3415, 0.3366], ["Na", "2a", 0, 0.9025, 0.4667], ["Na", "4b", 0.227, 0.1708, 0.6528], ["Na", "4b", 0.2447, 0.5637, 0.5148], ["Nb", "2a", 0, 0.6853, 0.8587], ["P", "2a", 0, 0.408, 0.7436], ["P", "2a", 0, 0.6622, 0.1817], ["P", "4b", 0.2233, 0.8358, 0.7658]], "relaxed_in": "r²SCAN", "before_relaxation": {"source": "a guess, made by putting other elements into another crystal's structure, and relaxing or resizing it with learned potentials", "space_group": "Pmn2_1", "cell": {"a": 8.913, "b": 8.166, "c": 7.337}, "sites": [["Na", "2a", 0, 0.0724, 0], ["Na", "2a", 0, 0.3405, 0.3374], ["Na", "2a", 0, 0.9032, 0.4707], ["Na", "4b", 0.2282, 0.1712, 0.655], ["Na", "4b", 0.2447, 0.5622, 0.5185], ["Nb", "2a", 0, 0.6852, 0.8626], ["P", "2a", 0, 0.4086, 0.7467], ["P", "2a", 0, 0.6619, 0.1866], ["P", "4b", 0.2217, 0.8352, 0.7693]]}}, "notes_on_the_results": {"notes": ["Through its 4 to 6 P, each Na shares faces with 0 to 3 Na and 0 to 1 Nb, edges with 6 to 10 Na and 0 to 2 Nb, and corners with 13 to 18 Na (Na–P–Na 89 to 178°) and 1 to 4 Nb. Through its 4 P, Nb shares a face with 1 Na, edges with 7 Na, and corners with 16 Na.", "The relaxed crystal is itself among the listed phases, one built by analogy with a form of K₇NbAs₄.", "No moments survive from a start with parallel spins.", "The band gap is indirect, from Γ to the zone-boundary point k = (0.5, 0, 0.5). The least direct gap lies at the zone-boundary point k = (0.5, 0, 0.5). Here k is in the reciprocal axes of the conventional cell."]}, "run_times": {"relaxation_and_ground_state": ["The learned potential PET-MAD, first guess at the structure, which DFT may not use (24 atoms): 9 s on 4 vCPUs (AMD EPYC).", "r²SCAN single point (24 atoms, 3×3×3 k-mesh, spin-polarised): 38 s on 4 vCPUs (Intel Xeon).", "r²SCAN single point (24 atoms, 72 k-points): 13 s on 16 vCPUs (Intel Xeon).", "r²SCAN relaxation (24 atoms, 3×3×3 k-mesh, 5 steps): 16 s on 16 vCPUs (Intel Xeon).", "r²SCAN single point with band energies, 2 runs (24 atoms, 3×3×3 k-mesh): 17 s (bands at 29 k-points) and 26 s (bands at 62 k-points) on 16 vCPUs (Intel Xeon).", "Together these used 22 vCPU-minutes."]}}